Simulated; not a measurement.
{"material": "amorphous HfO₂", "defect": "interstitial Ag", "method": "These results are calculated by density functional theory, in the hybrid HSE06 unless a key names another functional. The film is modelled by 6 periodic cells, with no surface, which were chosen from 12 for a low energy and a wide gap. First the learned potential PET-MAD-S 1.6 quenched them from the melt at about 70 K/ps, with springs to keep hot anions from pairing. r²SCAN then aged each by keeping whichever of over 100 local disturbances lowered it, and r²SCAN+rVV10 relaxed it to zero stress. Plain r²SCAN then relaxed its atoms once more. Each site is a random hollow of a cell. The film only relaxes about the defect, and isn't melted or annealed with it, so an impurity that was there during growth may be bonded otherwise. The search can move the defect by a bond or more, and to another place at each charge. Our plane-wave PAW DFT code relaxed each charge at fixed volume and spin, first in r²SCAN (500 eV) from distorted starts and from the neighbouring charges' structures, and then in HSE06 (450 eV) from the best of those, and at some sites also from the bond that two holes make in the cell with nothing added, at Γ. Spin–orbit coupling and zero-point motion are left out. Charged cells have Kumagai and Oba's correction, and vertical levels that of Gake et al., both in our own code, with the film's dielectric constants from perturbation theory in r²SCAN, at Γ in one to three of its cells. A carrier that is trapped away from the defect gets a point charge of its own, even in a neutral cell. Where such a neutral has one pair and no spin, the defect's point charge is shifted by the dipole of the ions' moves. With a distant carrier the correction is rough, and can be off by more than the error stated below.", "known_error": "In our tests, mostly on vacancies, H and main-group guests in oxides and nitrides, a site's thermodynamic level in HSE06 moved by 0.05 eV in VASP at the same structures (root mean square), by 0.2 in a cell four times as large, and by 0.2 with 60% more starts, which moved a mean of six sites by 0.1. Most hardly moved, and a few by 1 eV or more. Those starts moved HSE06's vertical levels by 0.4 eV, and formation energies in both HSE06 and r²SCAN by 0.2, apart from two sites in Si₃N₄. Where we compared them, HSE06's gaps of such cells lay from about 1.5 eV under measured ones (SiO₂ and AlN) to about 1 over (Nb₂O₅), so whether a level near an edge is in a real film's gap isn't settled.", "check_against_measurements": "In HSE06, eleven vertical levels in amorphous oxides were 0.9 eV from measured absorption, photoemission and detrapping energies (root mean square), which misses our bar of 0.6, though an absorption also has the attraction that these leave out. The error in a change was 1.2 eV, against 2.1 for predicting none. HSE06's thermodynamic levels in two silicate glasses failed against redox potentials in melts: under 80% of pairs were in order, and changes were worse than predicting none. A melt compensates each charge and these cells don't, and the errors follow the defect's charge, by about 1 eV for each unit.", "definitions": "A level is the Fermi level at which two relaxed charges are equal in energy, whatever barrier lies between them. A vertical level keeps the atoms of its first charge, and has no attraction between electron and hole. Each method's edges are its own highest filled and lowest empty levels of the same cell with nothing added. They can be tail states, and they and the film's own traps can lie on the miscoordinated atoms that a fast quench leaves. U is the level at which a charge gains an electron less that at which it loses one. It is given only at sites where every carrier is on or beside the defect, and the spin on the Ag changes in both steps with no bond between anions made or broken, so its mean needn't be the difference of the mean levels. A carrier counts as spread if under about half of it lies in a sphere of 15 atoms' volume. So small a cell can't hold a shallow, hydrogen-like state. A state with no unpaired electron is spin-restricted. Each method has its own state of each charge, which is the lowest that it found before any correction, except that one with a spread carrier has to be 0.7 eV lower to count, and one with a carrier trapped elsewhere 0.5 eV. Charges that weren't tried can be lower, as the film itself can trap further carriers. A bond is any contact within 0.45 Å of the covalent radii's sum that no third atom bridges at over 80°. But two cations, or two anions, that have two N or O neighbours in common count as bonded only if they share a filled orbital near the gap. Formation energies have the Fermi level at the method's own valence edge, and exchange atoms with fcc Ag. They leave out what the glass itself gained, where undoing the defect shows a gain. If the Ag held all the change, its formal valence would be the charge. An atom's spin or share is that in its Voronoi cell. Where a state lists contacts between the film's cations, two that have an N or O neighbour in common appear only if they share a filled orbital near the gap. A real bond can be missing from that list.", "charges_tried": ["+3", "+2", "+1", "0", "−1"], "site": "4 of 6", "place_angstrom": [6.52, 7.01, 5.09], "the_host_cells_atoms_by_number_of_bonds_in_r2scan": {"Hf": {"5": 1, "6": 12, "7": 23}, "O": {"2": 1, "3": 48, "4": 23}}, "structure_before_relaxing_made_from_the_r2scan_host": {"lattice_angstrom": [[10.731, 0.354, -0.204], [0.352, 11.184, -0.263], [-0.196, -0.263, 11.079]], "positions_angstrom": {"Hf1": [8.15, 4.39, 10.36], "Hf2": [6.52, 8.17, 0.96], "Hf3": [5.05, 9.75, 4.28], "Hf4": [5.68, 4.62, 1.51], "Hf5": [9.13, 2.59, 6.93], "Hf6": [9.93, 0.0, 9.22], "Hf7": [9.82, 0.9, 3.98], "Hf8": [9.76, 9.43, 1.29], "Hf9": [4.0, 7.22, 2.78], "Hf10": [4.37, 0.43, 7.4], "Hf11": [1.1, 4.89, 3.71], "Hf12": [6.21, 9.71, 9.57], "Hf13": [2.88, 9.16, 7.96], "Hf14": [6.88, 1.65, 9.15], "Hf15": [8.8, 4.62, 2.67], "Hf16": [0.75, 5.02, 8.54], "Hf17": [2.84, 2.95, 1.49], "Hf18": [4.22, 3.53, 9.6], "Hf19": [8.93, 1.56, 1.19], "Hf20": [5.09, 0.73, 1.25], "Hf21": [7.72, 10.66, 6.11], "Hf22": [0.79, 6.07, 0.69], "Hf23": [3.02, 6.62, 5.92], "Hf24": [1.5, 8.84, 3.81], "Hf25": [3.48, 6.77, 10.52], "Hf26": [1.32, 0.41, 6.57], "Hf27": [8.81, 7.66, 9.38], "Hf28": [3.44, 3.35, 5.3], "Hf29": [8.58, 8.11, 4.08], "Hf30": [6.67, 1.88, 3.67], "Hf31": [6.2, 4.93, 4.94], "Hf32": [9.03, 5.56, 6.01], "Hf33": [1.25, 0.03, 1.23], "Hf34": [10.7, 8.42, 6.75], "Hf35": [1.67, 1.64, 9.66], "Hf36": [5.88, 6.75, 8.15], "O37": [5.63, 9.95, 0.49], "O38": [5.1, 6.67, 1.01], "O39": [7.47, 6.11, 9.5], "O40": [10.81, 1.42, 2.28], "O41": [2.19, 3.48, 8.79], "O42": [7.95, 0.95, 5.09], "O43": [9.07, 11.05, 2.36], "O44": [10.54, 1.93, 5.62], "O45": [8.76, 2.49, 3.21], "O46": [7.03, 6.04, 6.59], "O47": [2.13, 6.72, 3.82], "O48": [0.91, 9.97, 7.49], "O49": [4.83, 2.74, 2.04], "O50": [7.5, 5.55, 1.09], "O51": [7.88, 6.13, 4.14], "O52": [3.53, 10.28, 5.97], "O53": [2.49, 0.38, 8.3], "O54": [5.38, 7.78, 9.98], "O55": [5.5, 0.1, 5.78], "O56": [1.67, 4.58, 1.75], "O57": [1.22, 2.21, 0.44], "O58": [6.34, -0.13, 8.14], "O59": [2.55, 7.16, 1.2], "O60": [5.06, 2.26, 8.2], "O61": [8.18, 8.28, 2.1], "O62": [4.12, 7.58, 7.42], "O63": [6.98, 1.55, 1.65], "O64": [10.22, 4.3, 7.11], "O65": [2.44, 3.2, 3.6], "O66": [2.91, 1.73, 6.24], "O67": [9.73, 9.28, 8.5], "O68": [1.78, 5.71, 10.11], "O69": [10.23, 11.03, 0.0], "O70": [3.05, 0.75, 1.72], "O71": [9.72, 6.76, 7.74], "O72": [7.91, 3.78, 5.74], "O73": [10.1, 5.19, 10.02], "O74": [3.5, 1.85, 10.62], "O75": [8.49, 0.78, 7.7], "O76": [9.36, 9.54, 5.64], "O77": [4.84, 5.41, 3.28], "O78": [4.58, 10.01, 8.48], "O79": [1.73, 8.3, 5.84], "O80": [1.09, 10.66, 4.57], "O81": [3.34, 9.27, 3.18], "O82": [6.86, 3.97, 3.11], "O83": [3.91, 4.5, 0.41], "O84": [5.89, 0.49, 10.49], "O85": [5.64, 8.46, 2.71], "O86": [1.08, 9.51, 1.84], "O87": [5.39, 2.95, 4.89], "O88": [10.1, 4.61, 4.29], "O89": [6.19, 3.38, 10.49], "O90": [7.15, 8.39, 8.21], "O91": [10.33, 7.99, -0.09], "O92": [2.65, 8.36, 9.71], "O93": [4.42, 7.64, 4.81], "O94": [6.98, 9.12, 4.89], "O95": [10.78, 1.75, 8.21], "O96": [1.06, -0.29, 10.27], "O97": [4.49, 5.06, 6.08], "O98": [8.91, 12.51, 9.95], "O99": [8.02, 9.16, -0.31], "O100": [4.52, 5.47, 9.13], "O101": [-0.42, 8.39, 3.39], "O102": [1.52, 6.6, 7.56], "O103": [5.43, 0.21, 3.24], "O104": [2.0, 4.79, 5.6], "O105": [8.94, 3.34, 11.97], "O106": [10.29, 6.02, 2.15], "O107": [8.04, 3.32, 8.59], "O108": [10.03, 7.14, 5.25], "Ag109": [6.52, 7.01, 5.09]}}, "gap_in_hse06_ev": 5.55, "gap_in_r2scan_ev": 4.42, "levels": [{"charges": "+3/+2", "above_valence_edge_in_hse06_ev": 1.91, "below_conduction_edge_in_hse06_ev": 3.64, "above_valence_edge_in_r2scan_ev": 0.98, "notes_on_hse06": ["Here a carrier lies mainly on the film's atoms beyond the defect's first neighbours at charge +3, in a trap that the film has anyway or that the defect made."]}, {"charges": "+2/+1", "above_valence_edge_in_hse06_ev": 1.03, "below_conduction_edge_in_hse06_ev": 4.52, "above_valence_edge_in_r2scan_ev": 0.48}, {"charges": "+1/0", "above_valence_edge_in_hse06_ev": 4.29, "below_conduction_edge_in_hse06_ev": 1.26, "above_valence_edge_in_r2scan_ev": 3.46}, {"charges": "0/−1", "above_valence_edge_in_hse06_ev": 3.77, "below_conduction_edge_in_hse06_ev": 1.78, "above_valence_edge_in_r2scan_ev": 3.0}, {"charges": "+3/+1", "above_valence_edge_in_hse06_ev": 1.47, "below_conduction_edge_in_hse06_ev": 4.08, "above_valence_edge_in_r2scan_ev": 0.73, "notes_on_hse06": ["Here a carrier lies mainly on the film's atoms beyond the defect's first neighbours at charge +3, in a trap that the film has anyway or that the defect made."]}, {"charges": "+1/−1", "above_valence_edge_in_hse06_ev": 4.03, "below_conduction_edge_in_hse06_ev": 1.52, "above_valence_edge_in_r2scan_ev": 3.23}], "vertical_levels": [{"from_charge": "+2", "to_charge": "+3", "above_valence_edge_in_hse06_ev": -0.56, "below_conduction_edge_in_hse06_ev": 6.11, "notes_on_hse06": ["Here it lies within the valence band."]}, {"from_charge": "+2", "to_charge": "+1", "above_valence_edge_in_hse06_ev": 2.23, "below_conduction_edge_in_hse06_ev": 3.32}, {"from_charge": "+1", "to_charge": "+2", "above_valence_edge_in_hse06_ev": -0.07, "below_conduction_edge_in_hse06_ev": 5.62, "notes_on_hse06": ["Here it lies within the valence band."]}, {"from_charge": "0", "to_charge": "+1", "above_valence_edge_in_hse06_ev": 2.89, "below_conduction_edge_in_hse06_ev": 2.66}, {"from_charge": "0", "to_charge": "−1", "above_valence_edge_in_hse06_ev": 4.83, "below_conduction_edge_in_hse06_ev": 0.72}, {"from_charge": "−1", "to_charge": "0", "above_valence_edge_in_hse06_ev": 2.74, "below_conduction_edge_in_hse06_ev": 2.81}], "u_by_charge_in_hse06_ev": {"+1": 3.26, "0": -0.52}, "states_in_hse06": [{"charge": "+3", "unpaired_electrons": 0, "carriers": "some trapped elsewhere in the film", "lowest_of_the_charges_tried_at_fermi_levels": "below 1.47 eV", "formation_energy_in_r2scan_ev": -1.69, "correction_included_in_hse06_ev": 1.48, "bonds_of_the_added_Ag": "O at 2.17, O at 2.25, O at 2.27, O at 2.37 Å", "new_bonds_between_anions": ["O43–O63 at 1.44 Å"], "trapped_pairs": [{"what": "two holes, in a new bond", "mainly_on": [{"atom": "O43", "from_the_added_atom_angstrom": 6.2, "bonds": "O at 1.45, Hf at 2.26, Hf at 2.30, Hf at 2.40 Å"}, {"atom": "O63", "from_the_added_atom_angstrom": 6.3, "bonds": "O at 1.45, Hf at 2.19, Hf at 2.50 Å"}]}], "other_minima": [{"uncorrected_energy_over_this_in_hse06_ev": 1.04, "unpaired_electrons": 0, "carriers": "on or beside the defect"}, {"uncorrected_energy_over_this_in_hse06_ev": 1.38, "unpaired_electrons": 2, "carriers": "on or beside the defect"}], "unpaired_electrons_tried_in_either_method": [0, 2], "starts": {"HSE06": 3, "r²SCAN": 23}, "largest_force_ev_per_angstrom": 0.024, "relaxed_positions_of_atoms_that_moved_over_0.15_angstrom": {"Hf3": [4.81, 9.94, 4.11], "Hf4": [5.8, 4.53, 1.62], "Hf5": [9.28, 2.69, 6.97], "Hf6": [10.0, -0.11, 9.13], "Hf7": [9.89, 0.79, 3.85], "Hf8": [9.6, 9.5, 1.07], "Hf13": [2.77, 9.41, 8.57], "Hf15": [8.92, 4.54, 2.61], "Hf18": [4.29, 3.44, 9.74], "Hf19": [9.91, 1.77, 0.93], "Hf20": [4.97, 0.72, 1.07], "Hf21": [7.74, 10.87, 5.96], "Hf22": [0.84, 6.43, 0.91], "Hf23": [2.93, 6.79, 6.11], "Hf24": [1.33, 8.81, 3.75], "Hf25": [3.54, 6.69, 10.63], "Hf27": [8.76, 7.53, 9.28], "Hf28": [3.4, 3.54, 5.43], "Hf29": [8.56, 8.27, 4.03], "Hf30": [6.25, 1.71, 3.8], "Hf32": [9.13, 5.62, 5.91], "Hf33": [1.64, -0.91, 1.09], "Hf36": [5.75, 6.61, 8.28], "O38": [5.22, 6.57, 1.04], "O39": [7.3, 6.11, 9.58], "O40": [11.09, 0.48, 2.17], "O41": [2.15, 3.51, 9.02], "O42": [7.97, 0.92, 4.7], "O43": [8.8, 11.56, 1.7], "O45": [9.69, 2.55, 2.85], "O49": [4.98, 2.57, 2.09], "O50": [7.58, 5.42, 1.19], "O52": [3.61, 10.5, 5.75], "O55": [5.55, 0.47, 5.58], "O57": [1.04, 2.16, 0.46], "O59": [2.79, 6.99, 1.31], "O62": [3.88, 7.67, 7.73], "O63": [7.26, 1.2, 1.92], "O65": [2.55, 3.32, 3.62], "O66": [2.87, 1.89, 6.3], "O68": [1.68, 5.92, 10.24], "O69": [10.62, 10.78, -0.2], "O70": [2.97, 0.54, 1.46], "O71": [9.65, 6.81, 7.57], "O73": [9.92, 5.38, 9.81], "O76": [9.17, 9.51, 5.75], "O77": [5.02, 5.4, 3.36], "O79": [1.59, 8.27, 5.69], "O81": [3.05, 9.41, 2.91], "O82": [7.06, 3.74, 3.2], "O83": [3.96, 4.39, 0.58], "O85": [5.47, 8.54, 2.64], "O86": [0.87, 8.53, 1.67], "O87": [5.32, 3.06, 5.0], "O90": [7.03, 8.3, 8.18], "O91": [10.06, 7.9, -0.13], "O92": [2.69, 8.59, 10.41], "O93": [4.25, 7.89, 4.83], "O94": [6.93, 9.43, 4.58], "O96": [1.29, -0.43, 10.16], "O97": [4.51, 5.27, 6.13], "O98": [9.06, 12.34, 9.94], "O100": [4.43, 5.37, 9.23], "O101": [-0.76, 9.29, 3.42], "O102": [1.43, 6.73, 7.67], "O103": [5.09, 0.2, 3.11], "O104": [1.98, 4.96, 5.66], "O105": [9.13, 3.45, 11.8], "O106": [10.31, 6.17, 2.26], "O108": [10.07, 7.28, 5.05], "Ag109": [6.18, 7.97, 5.99]}}, {"charge": "+2", "unpaired_electrons": 1, "carriers": "on or beside the defect", "formation_energy_in_r2scan_ev": -0.71, "correction_included_in_hse06_ev": 0.9, "bonds_of_the_added_Ag": "O at 2.12, O at 2.12, O at 2.12, O at 2.40 Å", "atoms_with_most_spin": [{"atom": "Ag109", "spin": 0.39}, {"atom": "O93", "spin": 0.27, "from_the_added_atom_angstrom": 2.1, "bonds": "Ag at 2.12, Hf at 2.19, Hf at 2.19, Hf at 2.40 Å"}, {"atom": "O62", "spin": 0.2, "from_the_added_atom_angstrom": 2.1, "bonds": "Ag at 2.12, Hf at 2.17, Hf at 2.19, Hf at 2.23 Å"}], "other_minima": [{"uncorrected_energy_over_this_in_hse06_ev": 2.31, "unpaired_electrons": 1, "carriers": "some trapped elsewhere in the film"}], "unpaired_electrons_tried_in_either_method": [1], "starts": {"HSE06": 4, "r²SCAN": 17}, "largest_force_ev_per_angstrom": 0.038, "relaxed_positions_of_atoms_that_moved_over_0.15_angstrom": {"Hf3": [5.1, 10.08, 4.04], "Hf20": [5.1, 0.85, 1.1], "Hf21": [7.8, 10.81, 6.04], "Hf23": [2.93, 6.41, 5.98], "Hf26": [1.19, 0.49, 6.66], "Hf31": [6.02, 5.03, 4.92], "Hf36": [5.95, 6.55, 8.39], "O42": [8.07, 1.11, 5.1], "O52": [3.87, 10.11, 5.88], "O55": [5.62, 0.34, 5.66], "O66": [2.9, 1.58, 6.18], "O77": [4.68, 5.3, 3.19], "O79": [1.83, 8.28, 5.96], "O81": [3.36, 9.14, 3.39], "O86": [1.12, 9.6, 1.97], "O92": [2.64, 8.28, 9.57], "O93": [4.69, 7.03, 4.86], "O94": [6.96, 9.27, 4.79], "O97": [4.36, 4.87, 6.18], "O103": [5.42, 0.34, 3.14], "Ag109": [5.75, 8.27, 6.21]}}, {"charge": "+1", "unpaired_electrons": 0, "carriers": "on or beside the defect", "lowest_of_the_charges_tried_at_fermi_levels": "above 1.47 eV and below 4.03 eV", "formation_energy_in_r2scan_ev": -0.23, "correction_included_in_hse06_ev": 0.36, "bonds_of_the_added_Ag": "O at 2.18, O at 2.33, O at 2.38, O at 2.44, O at 2.47 Å", "other_minima": [{"uncorrected_energy_over_this_in_hse06_ev": 0.05, "unpaired_electrons": 0}], "unpaired_electrons_tried_in_either_method": [0, 2], "starts": {"HSE06": 2, "r²SCAN": 13}, "largest_force_ev_per_angstrom": 0.023, "relaxed_positions_of_atoms_that_moved_over_0.15_angstrom": {"Hf3": [5.12, 10.08, 4.05], "Hf7": [9.9, 1.05, 3.94], "Hf20": [5.1, 0.85, 1.1], "Hf21": [7.8, 10.83, 6.03], "Hf23": [2.98, 6.45, 5.98], "Hf26": [1.19, 0.48, 6.67], "Hf31": [5.95, 5.1, 4.89], "Hf36": [5.88, 6.61, 8.35], "O42": [8.08, 1.14, 5.1], "O52": [3.93, 10.09, 5.88], "O55": [5.62, 0.39, 5.67], "O66": [2.9, 1.56, 6.17], "O77": [4.64, 5.24, 3.13], "O79": [1.84, 8.29, 5.95], "O81": [3.38, 9.15, 3.39], "O86": [1.13, 9.6, 1.96], "O93": [4.68, 6.96, 4.83], "O94": [7.07, 9.44, 4.6], "O97": [4.37, 4.85, 6.23], "O103": [5.4, 0.37, 3.15], "Ag109": [6.04, 8.31, 6.15]}}, {"charge": "0", "unpaired_electrons": 1, "carriers": "on or beside the defect", "formation_energy_in_r2scan_ev": 3.23, "bonds_of_the_added_Ag": "O at 2.31, O at 2.44, O at 2.51, O at 2.52, Hf at 2.82, Hf at 2.93 Å", "atoms_with_most_spin": [{"atom": "Ag109", "spin": 0.32}, {"atom": "O94", "spin": 0.15, "from_the_added_atom_angstrom": 2.5, "bonds": "Hf at 2.04, Hf at 2.12, Hf at 2.12, Ag at 2.51 Å"}, {"atom": "Hf21", "spin": 0.1, "from_the_added_atom_angstrom": 2.9, "bonds": "O at 2.03, O at 2.07, O at 2.09, O at 2.10, O at 2.12, O at 2.16, Ag at 2.93 Å"}], "unpaired_electrons_tried_in_either_method": [1], "starts": {"HSE06": 1, "r²SCAN": 10}, "largest_force_ev_per_angstrom": 0.045, "relaxed_positions_of_atoms_that_moved_over_0.15_angstrom": {"Hf3": [5.2, 10.07, 4.03], "Hf20": [5.09, 0.86, 1.11], "Hf23": [2.98, 6.45, 5.97], "Hf31": [5.97, 5.09, 4.88], "Hf36": [5.87, 6.66, 8.31], "O42": [8.04, 1.14, 5.12], "O55": [5.51, 0.31, 5.7], "O77": [4.65, 5.23, 3.13], "O81": [3.42, 9.13, 3.44], "O93": [4.68, 6.94, 4.83], "O94": [7.28, 9.71, 4.25], "O97": [4.38, 4.84, 6.23], "O103": [5.38, 0.41, 3.15], "Ag109": [6.15, 8.29, 5.99]}}, {"charge": "−1", "unpaired_electrons": 0, "carriers": "on or beside the defect", "lowest_of_the_charges_tried_at_fermi_levels": "above 4.03 eV", "formation_energy_in_r2scan_ev": 6.23, "correction_included_in_hse06_ev": -0.21, "bonds_of_the_added_Ag": "O at 2.40, O at 2.47, Hf at 2.77, Hf at 2.84, Hf at 2.90, Hf at 2.99 Å", "unpaired_electrons_tried_in_either_method": [0], "starts": {"HSE06": 1, "r²SCAN": 12}, "largest_force_ev_per_angstrom": 0.028, "relaxed_positions_of_atoms_that_moved_over_0.15_angstrom": {"Hf3": [5.39, 10.01, 3.96], "Hf5": [9.05, 2.59, 6.8], "Hf13": [2.9, 8.97, 7.9], "Hf20": [5.12, 0.84, 1.13], "Hf23": [2.98, 6.4, 5.95], "Hf28": [3.42, 3.21, 5.23], "Hf30": [6.76, 2.0, 3.65], "Hf31": [5.98, 5.05, 4.87], "Hf36": [5.89, 6.63, 8.31], "O42": [8.07, 1.18, 5.14], "O52": [3.38, 10.24, 6.2], "O53": [2.57, 0.65, 8.32], "O55": [5.49, 0.26, 5.69], "O66": [2.93, 1.58, 6.1], "O77": [4.66, 5.18, 3.1], "O81": [3.52, 9.1, 3.49], "O85": [5.78, 8.32, 2.8], "O86": [1.2, 9.57, 1.93], "O90": [7.15, 8.29, 8.34], "O93": [4.67, 6.85, 4.83], "O94": [7.48, 9.97, 4.02], "O97": [4.37, 4.78, 6.22], "O103": [5.4, 0.46, 3.14], "Ag109": [6.24, 8.27, 5.94]}}]}